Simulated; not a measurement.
{"formula": "BaVS3", "space_group": "Cc", "property": "orbital make-up of the electronic states", "method": {"name": "r²SCAN, with Löwdin's projections of the states", "program": "our DFT code", "known_error": "In our tests on 61 crystals, our DFT code and VASP agreed within 0.05 eV on a centre and 1 point on a share nine times in ten, but another choice of orbitals often changes a share by 10 to 60% of itself, and typically moves a centre by 0.1 eV, or by 0.3 for an early metal's d and 0.7 for a metal's p."}, "notes": ["Our DFT code projects the states on free atoms' orbitals, made orthogonal by Löwdin's method, and our own script averages over energy, so counts and shares are approximate.", "A shell's centre is the mean energy of the middle 80% of its filled states, over all its element's atoms, and its marks are the means around their 10% and 90% points. Its count includes its share of the bonds, so a formally empty shell has one too.", "Energies are from the valence-band top, and states are counted down to −17 eV. A shell may have gaps between its marks, so its centre is a mean and needn't be a level. Weight in a distant band can pull a mark far out, and the centre too.", "The shares of the highest filled and the lowest empty state are means over any states that are degenerate with them. Those within 0.3 eV can differ, since a flatter band nearby can outweigh that state.", "The rest of the states lies in shells that aren't named, such as most elements' outer s, or in no orbital, as between the atoms. Most metals' empty p shells aren't projected on, so their neighbours' counts and shares take in part of that weight.", "The empty d shell of Ba is projected on for the shares, and not for the counts.", "The d shell of Ba is wide enough to take in part of the neighbours' states, so its weight in the filled states can be too high.", "These states are calculated without spin–orbit coupling, which would split Ba 5p.", "The remaining notes are on the crystal's structure and ground state.", "r²SCAN can choose the wrong magnetic order, or give one to a crystal that really has none."], "caution": "The crystal's structure or ground state is in some doubt; see the notes after the results.", "structure": {"cell": {"a": 6.882, "b": 11.819, "c": 5.922, "beta": 99.84}, "sites": [["Ba", "4a", 0, 0.1703, 0], ["V", "4a", 0.0161, 0.457, 0.6855], ["S", "4a", 0.017, 0.2975, 0.5146], ["S", "4a", 0.2461, 0.4381, 0.0302], ["S", "4a", 0.2834, 0.0593, 0.4337]], "relaxed_in": "r²SCAN", "starting_structure": "a calculated one from the Materials Project"}, "values": {"filled_shells": {"Ba 5p": {"electrons_per_atom": 6.0, "centre_eV": -13.0, "lower_mark_eV": -13.7, "upper_mark_eV": -12.1}, "V 3d": {"electrons_per_atom": 3.7, "centre_eV": -2.57, "lower_mark_eV": null, "upper_mark_eV": -0.2}, "S 3p": {"electrons_per_atom": 4.8, "centre_eV": -2.82, "lower_mark_eV": -4.4, "upper_mark_eV": -1.2}}, "shares_within_0.3_eV_of_the_valence_band_top_percent": {"V 3d": 73, "S 3p": 22, "Ba 5d": 2, "the rest": 3}, "shares_within_0.3_eV_of_the_conduction_band_bottom_percent": {"V 3d": 66, "S 3p": 24, "Ba 5d": 5, "the rest": 5}, "shares_of_the_highest_filled_state_percent": {"V 3d": 76, "S 3p": 21, "Ba 5d": 1, "the rest": 2}, "shares_of_the_lowest_empty_state_percent": {"V 3d": 67, "S 3p": 21, "Ba 5d": 9, "the rest": 3}, "other_spins_edge_below_the_valence_band_top_eV": 0.77, "other_spins_edge_above_the_conduction_band_bottom_eV": 0.19, "top_and_bottom_have_opposite_spins": false}, "ground_state": {"method": "r²SCAN", "program": "our DFT code", "energy_above_hull_meV_per_atom": 6, "magnetic_order": "ferromagnetic"}, "notes_on_the_results": {"notes": ["Part of V 3d lies far down, among the s bands, which pull its lower mark down to −6.0 eV, so that isn't given as a value.", "The highest energy at which Ba 5p holds most of the states is −12.71 eV, with no empty range between that and the next filled states.", "The remaining notes are on the crystal's structure and ground state.", "The crystal's relaxation began in space group C222_1 with 10 atoms in the primitive cell, and didn't keep that symmetry.", "Without a U, the gap in r²SCAN of a compound with moments on an open d shell can be several times too narrow."]}, "run_times": {"this_property": ["Our DFT code, r²SCAN single point with density of states, 2 runs (20 atoms, 80 k-points, 441-point k-mesh for the density of states, spin-polarised): 5.3 to 5.5 min each on 16 vCPUs (AMD EPYC).", "Of these, the runs added for the analysis of the shells (methods run: r²SCAN) used 85 vCPU-minutes.", "Of these, the runs added for the analysis of the band edges (methods run: r²SCAN) used 89 vCPU-minutes.", "A calculation may also rest on runs that weren't added for it."]}}